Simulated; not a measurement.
{"formula": "Sc2GaAlC", "space_group": "P4/mmm", "property": "optical response and colour of a metal", "method": {"name": "r²SCAN", "program": "dft", "known_error": "In our tests on 21 metals, its reflectance near 633 nm missed the measured one by 4 percentage points in the median, but by 19 to 28 in copper, TiN and AuAl₂, and in an earlier test by 38 in VN."}, "notes": ["The spectrum is that of independent particles, without local fields or spin–orbit coupling. The free electrons' damping isn't calculated, but taken as 0.1 eV. The transitions between bands are smeared by 0.1 eV, and their lifetimes, which would smooth peaks and dips, are left out.", "A reflectance is a flat surface's at normal incidence, and the colour is that of its mirror reflection in daylight. They and ε are means over polarisations. The film is free-standing and has that mean ε, and the sunlight is AM1.5G. The sphere is far smaller than the wavelength, and a value for a range is a mean over photon energy.", "The lowest plasmon is taken as the first energy at which ε₁ rises through zero with an ε₂ under 2, or under 5 if that zero is sharp. The strongest peak of energy loss can lie far higher. Over 8 eV ε₁ often grazes zero, so the plasmon can be many eV wide, and another zero could have counted. Its energy hasn't been tested against measurement."], "values": {"unscreened_plasma_energy_of_free_electrons_eV": 2.28, "polarisation_of_plasmon_and_onset": "none, as they are those of the mean ε", "lowest_plasmon_eV": 14.77, "interband_onset_eV": null, "reflectance_percent": {"450 nm": 49, "550 nm": 50, "633 nm": 54, "650 nm": 54}, "permittivity_at_633_nm": {"ε1": 1.5, "ε2": 21}, "interband_ε2": {"0.5 eV": 27, "0.75 eV": 32, "1 eV": 43, "1.25 eV": 33, "1.5 eV": 24, "2 eV": 21, "3 eV": 15, "5 eV": 7.9}, "colour_CIELAB": {"L*": 77, "a*": 1, "b*": 2, "C*": 2}, "sunlight_absorbed_by_an_opaque_piece_percent": 46, "daylight_through_a_10_nm_film_percent": 24, "width_of_hyperbolic_range_eV": 0.0, "absorption_of_a_small_sphere_in_water_um2_per_um3": {"400 to 700 nm": 14, "700 to 1350 nm": 4.7}, "mean_interband_ε2_from_800_to_2500_nm": 33}, "structure": {"cell": {"a": 4.525, "c": 3.913}, "sites": [["Sc", "2e", 0, 0.5, 0.5], ["Ga", "1a", 0, 0, 0], ["Al", "1c", 0.5, 0.5, 0], ["C", "1d", 0.5, 0.5, 0.5]], "relaxed_in": "r²SCAN", "starting_structure": "a calculated one from the Alexandria database"}, "ground_state": {"method": "r²SCAN", "program": "dft", "energy_above_hull_meV_per_atom": 43, "magnetic_order": "none"}, "notes_on_the_results": {"notes": ["The mean ε₁ first rises through zero at 0.30 eV, but with an ε₂ of 37 that is too damped to count as a plasmon. The lowest zero that is sharp, or has little loss, is the plasmon at 14.77 eV.", "Up to 8 eV, the mean ε₂ of the transitions between bands has a local peak of 43 at 1.0 eV. It is already over 1 at 0.3 eV, the lowest energy that is looked at, so no onset is given. A clear window, in which it stays under 1 just above the plasmon, is looked for only where the plasmon lies under 5 eV.", "At 633 nm, by axis, ε is 2.7 + 24i across c and −0.71 + 17i along c. Depending on the polarisation, it reflects 55% across c and 52% along c, a contrast of 3 points.", "The absorption of a small sphere of it in water has no strong, clear peak between 0.5 and 5 eV, but rises to 63 μm² per μm³ by 5 eV. The sphere's plasmon needs ε₁ near −3.5 and a small ε₂.", "From 5.20 eV to 5.82 eV, ε₁ is negative for one polarisation and positive for another, and that is the widest of several such stretches. But to count as hyperbolic it has to be larger in size than ε₂ in both, and no such range is 0.05 eV wide. Within that stretch it comes nearest at 5.40 eV, where ε is −3.4 + 6.9i across c and 0.71 + 7.7i along c."]}, "run_times": {"this_property": ["r²SCAN single point with independent-particle optics (5 atoms, 700 k-points, 175-point k-mesh for the optics, 57 bands, k·p interpolation between the k-points): 42 s on 4 vCPUs (Intel Xeon)."]}}